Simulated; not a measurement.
{"formula": "W2MoTe2Se4", "space_group": "P3m1", "property": "electric field gradients and quadrupole couplings", "method": {"name": "r²SCAN+rVV10", "program": "dft", "known_error": "In our tests on 74 crystals, 83 quadrupole couplings of various elements lay typically 10% from the measured ones, and within 25% four times in five, though small ones can be far off."}, "notes": ["The gradients are for atoms at rest. Vzz is the tensor's principal value of largest size. A coupling is the size of eQVzz/h, for the isotope's tabulated quadrupole moment Q (Stone, IAEA, INDC(NDS)-0833, 2021). A site's number counts its element's sites in the structure's order.", "Spin–orbit coupling is left out, which can move the gradients at and beside W and Te. In our tests it moved some heavy elements' by next to nothing, and Bi's in Bi₂Se₃ by over half.", "We haven't compared a gradient at W1 and W2 with measurement, so the known error doesn't cover it.", "The remaining notes are on the crystal's structure and ground state.", "The ground state's two gaps alone don't show whether spin–orbit coupling has inverted the bands.", "Without spin–orbit coupling, a narrow gap in r²SCAN+rVV10 of a compound of Sb, Te, Hg or Tl can be too wide as well as too narrow.", "With spin–orbit coupling a gap in r²SCAN+rVV10 is usually too narrow, unless the bands are inverted, so it needn't be nearer the real one than the gap without."], "caution": "The crystal's structure or ground state is in some doubt; see the notes after the results.", "structure": {"cell": {"a": 3.376, "c": 20.884}, "sites": [["W", "1a", 0, 0, 0], ["W", "1a", 0, 0, 0.3604], ["Mo", "1b", "1/3", "2/3", 0.6714], ["Te", "1b", "1/3", "2/3", 0.0893], ["Te", "1b", "1/3", "2/3", 0.9106], ["Se", "1a", 0, 0, 0.5932], ["Se", "1a", 0, 0, 0.7497], ["Se", "1b", "1/3", "2/3", 0.2819], ["Se", "1b", "1/3", "2/3", 0.4389]], "relaxed_in": "r²SCAN+rVV10", "starting_structure": "a calculated one from the Alexandria database"}, "values": {"sites": {"W1": {"Vzz_1e21_V_per_m2": -12.0, "asymmetry": 0.0}, "W2": {"Vzz_1e21_V_per_m2": -19.4, "asymmetry": 0.0}, "Mo": {"Vzz_1e21_V_per_m2": -8.12, "asymmetry": 0.0, "Vzz_axis": "along c", "isotope": "95Mo", "quadrupole_coupling_size_MHz": 4.32, "highest_NQR_line_MHz": 1.3}, "Te1": {"Vzz_1e21_V_per_m2": -15.1, "asymmetry": 0.0}, "Te2": {"Vzz_1e21_V_per_m2": -14.5, "asymmetry": 0.0}, "Se1": {"Vzz_1e21_V_per_m2": -11.1, "asymmetry": 0.0}, "Se2": {"Vzz_1e21_V_per_m2": -10.8, "asymmetry": 0.0}, "Se3": {"Vzz_1e21_V_per_m2": -10.0, "asymmetry": 0.0}, "Se4": {"Vzz_1e21_V_per_m2": -9.68, "asymmetry": 0.0}}}, "ground_state": {"method": "r²SCAN+rVV10", "program": "dft", "energy_above_hull_meV_per_atom": 66, "magnetic_order": "none"}, "notes_on_the_results": {"notes": ["By Löwdin's projections, Mo's d orbitals hold 5.21 electrons, and dxy + dx²−y² − (dxz + dyz)/2 − dz² is −0.02, with z along the axis of Vzz. These counts move charge from anions to cations, so they compare only between sites with like neighbours, and to about 0.03 electron. A positive imbalance makes Vzz more positive, but uneven p orbitals, which aren't counted, often outweigh it.", "The remaining notes are on the crystal's structure and ground state.", "Another structure of this formula, one from the Materials Project in space group P-6m2, lies 26 meV per atom below the crystal."]}, "run_times": {"this_property": ["r²SCAN+rVV10 single point with electric field gradients (9 atoms, 242 k-points): 53 s on 4 vCPUs (Intel Xeon).", "r²SCAN+rVV10 single point (9 atoms, 242 k-points): 62 s on 4 vCPUs (Intel Xeon).", "Together these used 7.7 vCPU-minutes."]}}